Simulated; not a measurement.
{"formula": "MgBeSi2As4", "space_group": "I-4", "property": "quasiparticle band gap", "method": {"name": "G₀W₀ from r²SCAN, without phonons or spin–orbit coupling, but for the values that name the coupling", "program": "dft", "known_error": "In our tests on 44 semiconductors without heavy atoms, none an oxide, G₀W₀ from r²SCAN missed the measured band gap by 0.15 eV on average, and was more often too wide."}, "notes": ["Those differ slightly, which adds to the error of any difference between the runs, and can by itself fail a check.", "For the gap with spin–orbit coupling, each band edge is moved as the coupling moves it in r²SCAN.", "The DFT code gives the quasiparticle levels, and our own scripts extrapolate them in plane waves and k-points and interpolate them onto a denser mesh of k-points."], "structure": {"cell": {"a": 5.576, "c": 10.884}, "sites": [["Mg", "2a", 0, 0, 0], ["Be", "2c", 0, 0.5, 0.25], ["Si", "2b", 0, 0, 0.5], ["Si", "2d", 0, 0.5, 0.75], ["As", "8g", 0.2299, 0.2408, 0.3665]], "relaxed_in": "r²SCAN", "starting_structure": "a calculated one from the Open Quantum Materials Database"}, "values": {"band_gap_eV": 2.07, "gap_type": "direct", "valence_top_at": "Γ", "conduction_bottom_at": "Γ", "least_direct_gap_eV": 2.07, "numerical_error_eV": 0.06, "quasiparticle_weight_at_valence_top": 0.78, "quasiparticle_weight_at_conduction_bottom": 0.79, "gap_between_the_same_states_in_r²SCAN_eV": 1.5, "gap_between_the_same_states_with_bare_exchange_eV": 6.4, "band_gap_with_spin_orbit_eV": 1.98, "least_direct_gap_with_spin_orbit_eV": 1.98}, "ground_state": {"method": "r²SCAN", "program": "dft", "energy_above_hull_meV_per_atom": 47, "band_gap_eV": 1.48, "magnetic_order": "none"}, "notes_on_the_results": {"notes": ["On 108 k-points, with the screening and the empty bands cut off at 100 eV, G₀W₀'s gap is an unconverged 1.84 eV. Extrapolating the mesh, from 32 and 108 points, changes that by +0.01 eV. Extrapolating the basis, by runs with harder PAW files and cutoffs of up to 260 eV on a coarser mesh, and by a remainder that is fitted to higher cutoffs in small cells, changes it by +0.22 eV. The numerical error is about ±0.06 eV, mostly from the basis."]}, "run_times": {"this_property": ["G₀W₀@r²SCAN quasiparticle energies with their ground state, 2 runs (8 atoms, 424 bands, 100 eV screening cutoff): 5 s (4 k-points) and 19 s (32 k-points) on 4 vCPUs (AMD EPYC).", "G₀W₀@r²SCAN quasiparticle energies with their ground state (8 atoms, 108 k-points, 424 bands, 100 eV screening cutoff): 47 s on 16 vCPUs (Intel Xeon).", "G₀W₀@r²SCAN quasiparticle energies with their ground state, 3 runs (8 atoms, 4 k-points): from 35 s (454 bands, 105 eV screening cutoff) to 7.2 min (1,652 bands, 260 eV screening cutoff) on 4 vCPUs (AMD EPYC), summing to 9.1 min.", "r²SCAN single point with band energies (8 atoms, 4×4×4 k-mesh, bands at 23 k-points): 8 s on 4 vCPUs (Intel Xeon Platinum 8488C).", "r²SCAN+SOC single point with band energies (8 atoms, 4×4×4 k-mesh, with a search for the band edges over many further k-points): 32 s on 4 vCPUs (Intel Xeon Platinum 8488C).", "Together these used 53 vCPU-minutes."]}}